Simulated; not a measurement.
{"formula": "LuBiO3", "space_group": "C2/c", "property": "point defect", "of": {"defect": "Bi on Lu's site", "site": ["Lu", "4c", 0.25, 0.25, 0]}, "method": {"name": "HSE06 supercell at one k-point, with the atoms held where r²SCAN left them after a search in PBEsol, and corrected for its size", "program": "VASP 6.6.1, with our DFT code for the band gap and the permittivities, and pydefect 0.10.1 for the correction"}, "notes": ["Charges from +2 to 0 were calculated, in a supercell of 60 atoms whose images lie 10.3 Å apart. There, at one mean-value k-point, away from Γ, VASP relaxed twelve defect structures with PBEsol, and then, with r²SCAN, the best at each charge that the defect held. A relaxation stops, often at its first step in the second functional, once it is predicted to gain under 4 meV more in the first or 8 meV in the second, and that gain is counted. One that runs out of steps may have up to 50 meV left. The size correction (after Kumagai and Oba) uses a static permittivity of 14 to 41 by axis. Of two sites it is on the one that is lowest at a charge of +2, by 0.33 eV in PBEsol. Its other charges were started only there, and on another site its levels may differ.", "Only the nearest neighbours are listed, so longer bonds may be left out.", "In such a compound of Bi, HSE06's gap may be too wide as well as too narrow, and the levels' depths err with it.", "The remaining notes are on the crystal's structure and ground state.", "With spin–orbit coupling a gap in r²SCAN is usually too narrow, so it needn't be nearer the real one than the gap without."], "caution": "Some of these results are doubtful; see the notes after them.", "values": {"host_band_gap_eV": 4.1, "stable_charges": [2, 0], "further_charges_may_be_stable": true, "transition_levels": [{"charges": "+2/0", "above_valence_band_eV": 1.71, "below_conduction_band_eV": 2.39}]}, "structure": {"cell": {"a": 10.25, "b": 6.096, "c": 10.459, "beta": 108.45}, "sites": [["Lu", "4c", 0.25, 0.25, 0], ["Lu", "4e", 0, 0.2497, 0.25], ["Bi", "8f", 0.1362, 0.1689, 0.6347], ["O", "8f", 0.0774, 0.1713, 0.0792], ["O", "8f", 0.1489, 0.0356, 0.8274], ["O", "8f", 0.1673, 0.4593, 0.368]], "relaxed_in": "r²SCAN", "starting_structure": "a calculated one from the Alexandria database"}, "ground_state": {"method": "r²SCAN", "program": "our DFT code", "energy_above_hull_meV_per_atom": 31, "magnetic_order": "none"}, "notes_on_the_results": {"notes": ["VASP then ran HSE06 on three of the defect's structures and on the perfect cell, with the atoms held. Those are the states that were stable in r²SCAN or might become so, and the hybrid hasn't tested any other charge. The valence-band top is the perfect cell's highest level, moved by r²SCAN's step from its k-point to the true top, and the gap of 4.1 eV is HSE06's by our DFT code. These values leave out spin–orbit coupling, which narrows the ground state's gap by 0.31 eV.", "As the Fermi level rises through the gap, the defect's charge goes from +2 to 0. (+2/0) lies 1.71 eV above the valence-band top and 2.39 eV below the conduction-band bottom. It takes more than one electron at once (negative U), and there the charge +1 lies 0.21 eV higher. No negative state was found to be stable in the gap.", "Counting from the valence-band top, the study from r²SCAN's energies, in the same gap, has (+2/0) at 1.72 eV.", "At a charge of +2, it has 6 O at 2.11 to 2.17 Å, where Lu had 6 O at 2.20 to 2.24 Å. At a charge of 0, it has 6 O at 2.30 to 2.36 Å, where Lu had 6 O at 2.20 to 2.24 Å.", "No run was made at a negative charge, since the search stops where PBEsol shows no level of the defect's own for more electrons, so such a state isn't ruled out.", "The remaining notes are on the crystal's structure and ground state.", "The crystal's relaxation began in space group Cc with 20 atoms in the primitive cell, and ended within 0.03 Å of the higher symmetry of space group C2/c.", "Without spin–orbit coupling, a wide gap in r²SCAN of an oxide of Bi is typically within about 10% of the measured edge of absorption."], "on_the_method": {"known_error": "This sort of defect wasn't checked systematically, but donors' levels deeper than 0.1 eV were 0.3 eV from measured ones on average, and anion vacancies' 0.5 eV."}}, "run_times": {"this_property": ["Our DFT code, r²SCAN single point (20 atoms, 32 k-points): 19 s on 4 vCPUs (Intel Xeon).", "Our DFT code, r²SCAN single point (20 atoms, 120 k-points): 14 s on 16 vCPUs (AMD EPYC).", "Our DFT code, HSE06 single point with band energies (20 atoms, 18 k-points, bands at 4 k-points): 99 s on 16 vCPUs (AMD EPYC).", "Our DFT code, r²SCAN single point with band energies (20 atoms, 64 k-points, bands at 4 k-points): 33 s on 4 vCPUs (Intel Xeon).", "Our DFT code, r²SCAN DFPT Γ-point phonons, permittivity and Born charges with their ground state (20 atoms, 32 k-points, further k-points of its own for the field's response): 71 s on 16 vCPUs (AMD EPYC).", "Our DFT code, r²SCAN DFPT Γ-point phonons with their ground state (20 atoms, 108 k-points): 2.6 min on 16 vCPUs (AMD EPYC).", "pydefect, finite-size charge corrections, 11 runs: 2 to 3 s each on 4 vCPUs (AMD EPYC), summing to 25 s.", "Its runs, timed or not, include those on the perfect crystal, and the semilocal search for the defect's structures."]}}